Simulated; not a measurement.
{"material": "ZrO2 with Sm on 6.25% of the cation sites and compensating vacancies on 1.56% of the O sites, stress-free", "series": ["ZrO2 with 2 X on cation sites and 1 anion vacancy, in a cell of 32 formula units, stress-free: the element X changes", "Fluorite oxides with 2 Sm on cation sites and 1 anion vacancy, in a cell of 32 formula units, stress-free: the host changes", "ZrO2 with 2n Sm on cation sites and n anion vacancies, in a cell of 32 formula units, stress-free: the number n changes"], "method": "Plane-wave PAW DFT in our DFT code, with static nuclei, in a neutral periodic cell of 32 formula units, Zr30Sm2O63. Structures were searched with the learned potential PET-MAD, which also proposed the steps, and relaxed on r²SCAN+rVV10's forces at the k-point (¼, ¼, ¼). Values in r²SCAN, PBEsol and LDA are each relaxed again in that functional, on its own lattice, and HSE06's are single points on the r²SCAN+rVV10 structures. Energies, gaps and charges are taken on four k-points that include Γ, after a search for lower electronic states, which also tries spin in the main method, and in the others if the gap is narrow. A gap is between the last filled and the first empty level there, a defect's included. The smooth cutoff is centred at 570 eV, or 510 eV in HSE06. The cell's edges are free and its angles held, but for the monoclinic phase's own. The polar phase's long axis is a, its polar and spacer layers alternate along b, and its polar axis is c. Space groups are those of the pure oxides. Each phase was tested for a plateau by relaxing its atoms further, towards 0.001 eV/Å, and then its cell if they moved, and any fall of over 0.5 meV per formula unit was kept. The cations are in one fixed quasi-random arrangement. The 4f shell of Sm is held in the core. Coordinations are Hoppe's effective ones, with their weighted bond lengths. PET-MAD tried each compensating vacancy or guest anion on each site in turn, separately in each stress-free phase. The search for the tetragonal phase leans against forms in which Hf and Zr lose their eighth bond, and of two searches for a sevenfold phase, one that keeps it whole is preferred to one that half collapses. Two cells' levels are lined up by the mean electrostatic potential at their O atoms. There is no vibrational, surface or interface energy.", "known_errors": ["The checks against measurements give mean differences, for r²SCAN+rVV10 unless another method is named. Our marks were set beforehand. A value's is in brackets, and changes between compositions or stresses have to be within 50% of their size, with 80% going the right way.", "The polar phase's lattice constants, against measured ones of HfO2 with Ce, Y or Zr and of ZrO2: 0.6% off on 16 values (mark 1%). This met our marks.", "The HSE06 gap, against a film of Hf0.5Zr0.5O2: 6% too high on 1 value (mark 10%). This met our marks.", "The tetragonal phase's energy over the monoclinic's at 0 K, against the heats of that change in hot HfO2 and ZrO2: 28% too high on 2 values (mark 30%); the change is 98% off. This missed our marks.", "Whether the dopants with which one lab found a high remanent polarisation (Y, La, Sr, Ba, Nd, Sm and Er) favour polar over monoclinic HfO2, at 6.25%, more than those with a low one (Al, Ga, In, Mg, Co and Ni): 42 of 42 pairs go the right way. This met our marks. The order within either group wasn't tested.", "Which way HfO2's phases move with more Y, Sr, Ba, Mg or Ce, against experiment: 5 of 6 go the right way. This met our marks. The wrong one is Mg's.", "Other dopants weren't checked, nor the effects of vacancies or strain.", "VASP's r²SCAN+rVV10 differs by 6% on 23 energies (of 36 meV per formula unit on average).", "In undoped crystals, on 33 energies (of 47 meV per formula unit on average), the differences from the RPA are 6% for r²SCAN+rVV10, 33% for r²SCAN, 13% for PBEsol, 35% for LDA and 50% for HSE06.", "A doped cell's stress-free phases are searched twice, the second time harder. So a lower form may remain.", "Another quasi-random arrangement of the dopants changed 84 energies between phases by 24% on average, and 28 meV per formula unit at most."], "energy_over_the_polar_phase_meV_per_formula_unit": {"monoclinic (P2₁/c)": {"r²SCAN+rVV10": -18.3, "r²SCAN": -36.1, "PBEsol": -38.4, "LDA": -23.4, "HSE06": -51.4, "methods_agree_on_the_sign": "yes"}, "antipolar orthorhombic (Pbca)": {"r²SCAN+rVV10": -7.9, "r²SCAN": -4.2, "PBEsol": -5.7, "LDA": -7.6, "HSE06": -1.7, "methods_agree_on_the_sign": "too close to tell"}, "tetragonal (P4₂/nmc)": {"r²SCAN+rVV10": -2.0, "r²SCAN": 4.2, "PBEsol": -2.5, "LDA": -22.6, "HSE06": 4.5, "methods_agree_on_the_sign": "no"}}, "lowest_of_these": {"r²SCAN+rVV10": "monoclinic", "r²SCAN": "monoclinic", "PBEsol": "monoclinic", "LDA": "monoclinic or tetragonal (within 2 meV)", "HSE06": "monoclinic"}, "r²SCAN+rVV10_over_the_polar_phase_in_two_other_quasi_random_arrangements_searched_once_meV_per_formula_unit": [{"monoclinic": -19.7, "antipolar": -11.1, "tetragonal": -6.2}, {"monoclinic": -19.1, "antipolar": -7.0, "tetragonal": -3.6}], "changes": {"from": "ZrO2, stress-free", "the monoclinic (P2₁/c) phase's energy over the polar phase's, in meV per formula unit": {"r²SCAN+rVV10": 15.9, "r²SCAN": 14.3, "PBEsol": 14.3, "LDA": 16.1, "HSE06": 11.3, "methods_agree_on_the_sign": "yes"}, "the antipolar orthorhombic (Pbca) phase's energy over the polar phase's, in meV per formula unit": {"r²SCAN+rVV10": 5.9, "r²SCAN": 5.8, "PBEsol": 5.5, "LDA": 5.6, "HSE06": 5.7, "methods_agree_on_the_sign": "yes"}, "the tetragonal (P4₂/nmc) phase's energy over the polar phase's, in meV per formula unit": {"r²SCAN+rVV10": -28.8, "r²SCAN": -26.2, "PBEsol": -28.5, "LDA": -32.7, "HSE06": -27.2, "methods_agree_on_the_sign": "yes"}, "the polar phase's gap, in eV": {"r²SCAN+rVV10": -0.68, "r²SCAN": -0.62, "PBEsol": -0.55, "LDA": -0.61, "HSE06": -0.72, "methods_agree_on_the_sign": "yes"}, "the polar phase's last filled and first empty levels, in eV": {"HSE06": [0.0, -0.72]}}, "phases": {"polar orthorhombic (Pca2₁)": {"search": "PET-MAD relaxed 91 starts, of which 91 kept this phase, and r²SCAN+rVV10 refined 18.", "r²SCAN+rVV10": {"a_b_c_A": [5.291, 5.082, 5.118], "volume_per_cation_site_A3": 34.4, "by_element": {"Sm": {"coordination": 6.5, "bond_A": 2.323, "bader_charge_e": 2.19}, "Zr": {"coordination": 6.6, "bond_A": 2.144, "bader_charge_e": 2.69}, "O": {"coordination": 3.4, "bond_A": 2.149, "bader_charge_e": -1.35}}, "mean_anion_shifts_from_fluorite_A": {"tetragonal_along_a": 0.349, "polar_along_c": 0.271, "antipolar_along_c": 0.266}, "rms_shift_from_the_pure_phase_A": 0.11}, "r²SCAN": {"a_b_c_A": [5.307, 5.094, 5.133]}, "PBEsol": {"a_b_c_A": [5.275, 5.071, 5.106]}, "LDA": {"a_b_c_A": [5.23, 5.037, 5.066]}, "gap_eV": {"r²SCAN+rVV10": 3.72, "r²SCAN": 3.78, "PBEsol": 3.32, "LDA": 3.29, "HSE06": 4.8}, "lowest_sites_found": [{"what": "anion vacancy", "bonded_sites": ["Sm", "Zr", "Zr"], "nearest_dopant_A": 2.0}]}, "monoclinic (P2₁/c)": {"search": "PET-MAD relaxed 91 starts, of which 91 kept this phase, and r²SCAN+rVV10 refined 14.", "r²SCAN+rVV10": {"a_b_c_A": [5.337, 5.178, 5.236], "angles_deg": [90.0, 90.0, 99.1], "volume_per_cation_site_A3": 35.72, "by_element": {"Sm": {"coordination": 6.8, "bond_A": 2.318, "bader_charge_e": 2.2}, "Zr": {"coordination": 6.6, "bond_A": 2.139, "bader_charge_e": 2.68}, "O": {"coordination": 3.4, "bond_A": 2.147, "bader_charge_e": -1.34}}}, "r²SCAN": {"a_b_c_A": [5.368, 5.198, 5.234], "angles_deg": [90.0, 90.0, 99.2]}, "PBEsol": {"a_b_c_A": [5.332, 5.173, 5.22], "angles_deg": [90.0, 90.0, 99.5]}, "LDA": {"a_b_c_A": [5.279, 5.132, 5.189], "angles_deg": [90.0, 90.0, 99.4]}, "gap_eV": {"r²SCAN+rVV10": 4.13, "r²SCAN": 4.17, "PBEsol": 3.65, "LDA": 3.64, "HSE06": 5.23}, "last_filled_and_first_empty_levels'_shifts_from_the_polar_phase_eV": {"HSE06": [0.02, 0.45]}, "lowest_sites_found": [{"what": "anion vacancy", "bonded_sites": ["Zr", "Zr", "Zr"], "nearest_dopant_A": 3.6}]}, "antipolar orthorhombic (Pbca)": {"search": "PET-MAD relaxed 91 starts, of which 91 kept this phase, and r²SCAN+rVV10 refined 11.", "r²SCAN+rVV10": {"a_b_c_A": [5.28, 5.055, 5.119], "volume_per_cation_site_A3": 34.15, "by_element": {"Sm": {"coordination": 6.5, "bond_A": 2.319, "bader_charge_e": 2.19}, "Zr": {"coordination": 6.7, "bond_A": 2.148, "bader_charge_e": 2.69}, "O": {"coordination": 3.4, "bond_A": 2.151, "bader_charge_e": -1.35}}}, "r²SCAN": {"a_b_c_A": [5.289, 5.069, 5.134]}, "PBEsol": {"a_b_c_A": [5.266, 5.045, 5.106]}, "LDA": {"a_b_c_A": [5.227, 5.009, 5.065]}, "gap_eV": {"r²SCAN+rVV10": 3.84, "r²SCAN": 3.91, "PBEsol": 3.43, "LDA": 3.39, "HSE06": 4.92}, "last_filled_and_first_empty_levels'_shifts_from_the_polar_phase_eV": {"HSE06": [-0.09, 0.03]}, "lowest_sites_found": [{"what": "anion vacancy", "bonded_sites": ["Sm", "Zr", "Zr"], "nearest_dopant_A": 2.0}]}, "tetragonal (P4₂/nmc)": {"search": "PET-MAD relaxed 91 starts, of which 91 kept this phase, and r²SCAN+rVV10 refined 11.", "r²SCAN+rVV10": {"a_b_c_A": [5.191, 5.105, 5.115], "volume_per_cation_site_A3": 33.89, "by_element": {"Sm": {"coordination": 7.8, "bond_A": 2.361, "bader_charge_e": 2.22}, "Zr": {"coordination": 6.7, "bond_A": 2.158, "bader_charge_e": 2.69}, "O": {"coordination": 3.4, "bond_A": 2.168, "bader_charge_e": -1.35}}, "rms_shift_from_the_pure_phase_A": 0.14, "share_of_Hf_and_Zr_with_eight_bonds_of_those_that_vacancies_allow": 0.99}, "r²SCAN": {"a_b_c_A": [5.216, 5.117, 5.126]}, "PBEsol": {"a_b_c_A": [5.167, 5.092, 5.103]}, "LDA": {"a_b_c_A": [5.101, 5.053, 5.067]}, "gap_eV": {"r²SCAN+rVV10": 4.52, "r²SCAN": 4.53, "PBEsol": 3.96, "LDA": 3.93, "HSE06": 5.65}, "last_filled_and_first_empty_levels'_shifts_from_the_polar_phase_eV": {"HSE06": [-0.13, 0.72]}, "lowest_sites_found": [{"what": "anion vacancy", "bonded_sites": ["Zr", "Zr", "Zr", "Zr"], "nearest_dopant_A": 4.0}]}, "non-polar orthorhombic (Pbcn)": {"search": "PET-MAD relaxed 163 starts, of which 24 kept this phase, and r²SCAN+rVV10 refined 4.", "not_found": "In r²SCAN+rVV10 it relaxed to a structure nearer to the tetragonal phase. It ended 0.13 Å rms from the pure tetragonal phase, with 0 atoms over 0.7 Å from its sites, and 7% of the way to the polar phase. That end lies at +12.6 meV per formula unit from the polar phase."}}, "r²SCAN+rVV10_structure_of_the_polar_phase": {"cell_A": [[10.582, 0.0, 0.0], [0.0, 10.163, 0.0], [0.0, 0.0, 10.236]], "fractional_positions": {"Sm": "0.0096 0.0031 0.0043; 0.2399 0.5050 0.2548", "Zr": "0.0148 0.0089 0.4987; 0.9814 0.2458 0.2526; 0.9814 0.2426 0.7510; 0.0140 0.5096 0.0000; 0.0145 0.5094 0.5028; 0.9862 0.7409 0.2501; 0.9834 0.7386 0.7479; 0.2363 0.0137 0.2547; 0.2329 0.0050 0.7454; 0.2600 0.2320 0.9822; 0.2634 0.2396 0.5041; 0.2340 0.5088 0.7503; 0.2659 0.7424 0.9983; 0.2651 0.7452 0.5020; 0.5152 0.0080 0.0024; 0.5164 0.0060 0.5033; 0.5027 0.2376 0.2594; 0.4863 0.2419 0.7519; 0.5136 0.5106 0.9952; 0.5123 0.5125 0.4956; 0.4857 0.7465 0.2485; 0.4846 0.7416 0.7494; 0.7404 0.0076 0.2496; 0.7343 0.0076 0.7516; 0.7631 0.2448 0.0006; 0.7661 0.2422 0.5026; 0.7326 0.5127 0.2494; 0.7320 0.5085 0.7465; 0.7662 0.7380 0.9950; 0.7655 0.7433 0.4997", "O": "0.1452 0.1559 0.1305; 0.1152 0.1484 0.3766; 0.1322 0.1427 0.6237; 0.1218 0.1494 0.8670; 0.0598 0.4081 0.1782; 0.1741 0.4051 0.4482; 0.0633 0.4124 0.6895; 0.1885 0.4127 0.9437; 0.1284 0.6562 0.1214; 0.1149 0.6459 0.3789; 0.1353 0.6430 0.6255; 0.1152 0.6391 0.8726; 0.0725 0.9133 0.2041; 0.1887 0.9174 0.4382; 0.0660 0.9074 0.6781; 0.1904 0.9034 0.9187; 0.3868 0.1406 0.1261; 0.3711 0.1118 0.3764; 0.3863 0.1088 0.6253; 0.3672 0.0995 0.8732; 0.4126 0.3576 0.4012; 0.3153 0.3382 0.6823; 0.4274 0.3428 0.9280; 0.3895 0.6154 0.1212; 0.3720 0.6218 0.3810; 0.3828 0.6045 0.6265; 0.3656 0.6077 0.8735; 0.3234 0.8554 0.1707; 0.4326 0.8488 0.4253; 0.3208 0.8411 0.6767; 0.4387 0.8402 0.9278; 0.6382 0.1426 0.1286; 0.6200 0.1408 0.3812; 0.6360 0.1436 0.6294; 0.6108 0.1430 0.8796; 0.5494 0.4092 0.1726; 0.6704 0.4018 0.4203; 0.5641 0.4062 0.6707; 0.6774 0.4074 0.9232; 0.6348 0.6434 0.1243; 0.6154 0.6449 0.3740; 0.6319 0.6424 0.6221; 0.6166 0.6439 0.8722; 0.5693 0.9140 0.1809; 0.6838 0.9078 0.4272; 0.5674 0.9081 0.6782; 0.6829 0.9110 0.9312; 0.8787 0.1189 0.1344; 0.8656 0.1068 0.3799; 0.8848 0.1067 0.6261; 0.8566 0.1149 0.8719; 0.8086 0.3476 0.1787; 0.9262 0.3449 0.4295; 0.8160 0.3430 0.6766; 0.9336 0.3392 0.9323; 0.8820 0.6080 0.1238; 0.8634 0.6070 0.3735; 0.8817 0.6064 0.6240; 0.8632 0.5961 0.8728; 0.8247 0.8477 0.1695; 0.9329 0.8400 0.4310; 0.8149 0.8409 0.6773; 0.9269 0.8248 0.9188"}}, "run_times": ["one phase's search with PET-MAD, and its r²SCAN+rVV10 relaxations in our DFT code, 20 runs (95 atoms): 565 to 4,985 s each on 8 vCPUs (AMD EPYC, Intel Xeon).", "tighter r²SCAN+rVV10 relaxations of the phases in our DFT code, 12 runs (95 atoms): 57 to 345 s each on 8 vCPUs (AMD EPYC, Intel Xeon).", "r²SCAN+rVV10 single points in our DFT code, with a search for lower electronic states and Bader charges (95 atoms): 1,411 s on 16 vCPUs (Intel Xeon 6975P-C).", "the phases, bands and saddle relaxed again in r²SCAN, in our DFT code, with steps from PET-MAD (95 atoms): 3,448 s on 8 vCPUs (Intel Xeon).", "tighter r²SCAN relaxations of the phases in our DFT code (95 atoms): 431 s on 8 vCPUs (Intel Xeon).", "r²SCAN single points in our DFT code, with a search for lower electronic states (95 atoms): 860 s on 16 vCPUs (Intel Xeon).", "the phases, bands and saddle relaxed again in PBEsol, in our DFT code, with steps from PET-MAD (95 atoms): 1,020 s on 8 vCPUs (AMD EPYC).", "tighter PBEsol relaxations of the phases in our DFT code (95 atoms): 380 s on 8 vCPUs (Intel Xeon).", "PBEsol single points in our DFT code, with a search for lower electronic states (95 atoms): 491 s on 16 vCPUs (Intel Xeon).", "the phases, bands and saddle relaxed again in LDA, in our DFT code, with steps from PET-MAD (95 atoms): 4,150 s on 8 vCPUs (Intel Xeon).", "tighter LDA relaxations of the phases in our DFT code (95 atoms): 123 s on 8 vCPUs (AMD EPYC).", "LDA single points in our DFT code, with a search for lower electronic states (95 atoms): 341 s on 16 vCPUs (AMD EPYC 9755).", "HSE06 single points in our DFT code, with a search for lower electronic states (95 atoms): 4,138 s on 16 vCPUs (AMD EPYC 9755).", "r²SCAN+rVV10 single points in our DFT code, with a search for lower electronic states, 2 runs (95 atoms): 190 to 293 s each on 16 vCPUs (Intel Xeon)."]}